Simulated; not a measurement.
{"formula": "La2AuGe3", "space_group": "Fmmm", "property": "electric field gradients and quadrupole couplings", "method": {"name": "r²SCAN", "program": "dft", "known_error": "These runs use's own PAW data, which differ from the ground state's."}, "notes": ["The gradients are for atoms at rest. Vzz is the tensor's principal value of largest size. A coupling is the size of eQVzz/h, for the isotope's tabulated quadrupole moment Q (Stone, IAEA, INDC(NDS)-0833, 2021). A site's number counts its element's sites in the structure's order.", "Spin–orbit coupling is left out, which can move the gradients at and beside Au. In our tests it moved some heavy elements' by next to nothing, and Bi's in Bi₂Se₃ by over half.", "At La1, La2, Ge1 and Ge2, a coarser mesh of k-points may change the gradient by up to a quarter, or by 0.04 × 10²¹ V/m² where it is small."], "caution": "Some of these results are doubtful; see the notes after them.", "structure": {"cell": {"a": 8.636, "b": 8.832, "c": 14.953}, "sites": [["La", "8f", 0.25, 0.25, 0.25], ["La", "8h", 0, 0.2447, 0], ["Au", "8i", 0, 0, 0.3334], ["Ge", "8i", 0, 0, 0.1656], ["Ge", "16n", 0.25, 0, 0.0828]], "relaxed_in": "r²SCAN", "starting_structure": "a guess, made by putting other elements into a known structure and scaling its cell"}, "values": {"sites": {"La1": {"Vzz_1e21_V_per_m2": -2.73, "asymmetry": 0.05, "isotope": "139La", "quadrupole_coupling_size_MHz": 13.6, "highest_NQR_line_MHz": 2.91}, "La2": {"Vzz_1e21_V_per_m2": -3.25, "asymmetry": 0.34, "isotope": "139La", "quadrupole_coupling_size_MHz": 16.2, "highest_NQR_line_MHz": 3.43}, "Au": {"Vzz_1e21_V_per_m2": 8.82, "asymmetry": 0.06, "Vzz_axis": "along b", "isotope": "197Au", "quadrupole_coupling_size_MHz": 117, "highest_NQR_line_MHz": 58.4}, "Ge1": {"Vzz_1e21_V_per_m2": -9.59, "asymmetry": 0.72, "isotope": "73Ge", "quadrupole_coupling_size_MHz": 45.4, "highest_NQR_line_MHz": 7.24}, "Ge2": {"Vzz_1e21_V_per_m2": -8.51, "asymmetry": 0.8, "isotope": "73Ge", "quadrupole_coupling_size_MHz": 40.3, "highest_NQR_line_MHz": 6.35}}}, "ground_state": {"method": "r²SCAN", "program": "dft", "energy_above_hull_meV_per_atom": 10, "magnetic_order": "none"}, "notes_on_the_results": {"notes": ["By Löwdin's projections in the DFT code, Au's d orbitals hold 9.55 electrons, and dxy + dx²−y² − (dxz + dyz)/2 − dz² is −0.07, with z along the axis of Vzz. These counts move charge from anions to cations, so they compare only between sites with like neighbours, and to about 0.03 electron. A positive imbalance makes Vzz more positive, but uneven p orbitals, which aren't counted, often outweigh it.", "The gradient at Au is less sure than the known error says. Those of linear gold(I) were 11 to 38% too small, and those of square-planar gold(III) up to 1.9 mm/s off, most of all where the measured one is near zero.", "Where the asymmetry is near 1, Vzz's sign and axis say little.", "The remaining notes are on the crystal's structure and ground state.", "The crystal lies 10 meV per atom above another structure of this formula, one from Alexandria in space group C2/m."]}, "run_times": {"this_property": ["r²SCAN single point with electric field gradients (12 atoms, 720 k-points): 2.5 min on 4 vCPUs (Intel Xeon).", "r²SCAN single point with electric field gradients on a coarser k-mesh as a check (12 atoms, 360 k-points): 46 s on 4 vCPUs (Intel Xeon).", "r²SCAN single point (12 atoms, 360 k-points): 20 s on 16 vCPUs (Intel Xeon).", "Together these used 18 vCPU-minutes."]}}